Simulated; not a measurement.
{"formula": "Sc2MgSi2", "space_group": "P4/mbm", "property": "surface energy and work function", "of": {"face": "(1 1 0)", "termination": "half a plane of Mg, with Sc at 0.71 Å beneath it as cut"}, "method": {"name": "r²SCAN on a slab", "program": "dft", "known_error": "In our r²SCAN tests, work functions were 0.2 eV too low on average and up to 0.7 (37 faces of 16 crystals), and five elements' mean surface energies within 21% of measurement; compounds' are untested."}, "notes": ["The surface stress is rough: in our test on one face of a metal, it went from 0.8 to 1.9 N/m with the mesh and the thickness.", "The cut leaves half of one plane on each side, and a face that ends in a whole plane can have very different values.", "The cut breaks 20.9 Sc–Mg (3.21 Å), 10.4 Mg–Si (2.74 Å), 10.4 Sc–Sc (3.58 Å) and 10.4 Sc–Si (2.78 Å) bonds per nm², for the two new faces together.", "The slab is bare and stoichiometric. A learned potential (PET-OMat) chose its cut and starting positions, from which r²SCAN relaxed it. A reconstruction may have been missed, and no other thickness was tried."], "values": {"surface_energy_J_per_m2": 1.55, "work_function_eV": 3.48, "tensile_surface_stress_averaged_over_directions_N_per_m": 1.2, "outer_atoms_move_out_from_slab_middle_A": {"Mg": 0.0}}, "structure": {"cell": {"a": 6.882, "c": 3.935}, "sites": [["Sc", "4g", 0.1772, 0.6772, 0], ["Mg", "2b", 0, 0, 0.5], ["Si", "4h", 0.3795, 0.8795, 0.5]], "relaxed_in": "r²SCAN", "starting_structure": "a calculated one, made by putting other elements into a structure from the Materials Project or the Crystallography Open Database and relaxing it with the learned potential PET-OMat", "slab": {"atoms": 30, "thickness_A": 14.6, "surface_cell": {"a": 3.93, "b": 9.73, "gamma": 90.0}}}, "ground_state": {"method": "r²SCAN", "program": "dft", "energy_above_hull_meV_per_atom": 0, "magnetic_order": "none"}, "notes_on_the_results": {"notes": ["Another cut of this face gives 1.6 J/m², as the mean of its two sides."]}, "run_times": {"this_property": ["The learned potential PET-OMat, first guess at the structure, which DFT may not use (10 atoms): 7 s on 4 vCPUs (Intel Xeon).", "The learned potential PET-OMat, screening and relaxations of candidate slabs, 3 runs (at most 112 atoms): from 27 s (1 face) to 4.0 min (11 faces) on 16 vCPUs, summing to 5.0 min.", "r²SCAN relaxation in a fixed cell, 2 runs (40 atoms, cell with vacuum): 30 s (30 k-points, 4 steps) and 42 s (24 k-points, 6 steps) on 16 vCPUs (AMD EPYC).", "r²SCAN single point, 5 runs: from 61 s (20 atoms, 560 k-points) to 1.8 min (40 atoms, 48 k-points, cell with vacuum) on 4 vCPUs, summing to 6.9 min.", "r²SCAN relaxation in a fixed cell, 3 runs (cell with vacuum): from 39 s to 95 s (both of those: 30 atoms, 40 k-points, 5 steps) on 16 vCPUs (Intel Xeon), summing to 3.3 min.", "r²SCAN single point, 4 runs: from 11 s (10 atoms, 1,120 k-points) to 73 s (30 atoms, 84 k-points, cell with vacuum) on 16 vCPUs, summing to 3.2 min.", "Together these used 3.8 vCPU-hours.", "These runs were for 5 cuts of its faces together."]}}